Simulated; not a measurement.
{"formula": "SrIn2S4", "space_group": "Fddd", "property": "point defect", "of": {"defect": "F on S's site", "site": ["S", "32h", 0.0014, 0.0888, 0.5]}, "method": {"name": "r²SCAN+rVV10 supercell at one k-point, searched from several starting structures in PBEsol, corrected for its size, and set against HSE06's band edges", "program": "VASP 6.6.1, with our DFT code for the band edges and the permittivity, and pydefect 0.10.1 for the correction"}, "notes": ["Charges from +1 to −1 were calculated, in a supercell of 56 atoms whose images lie 12.3 Å apart. There, at one mean-value k-point, away from Γ, VASP relaxed twelve defect structures with PBEsol, and then, with r²SCAN+rVV10, the best at each charge that the defect held. A relaxation stops, often at its first step in the second functional, once it is predicted to gain under 4 meV more in the first or 8 meV in the second, and that gain is counted. One that runs out of steps may have up to 50 meV left. The size correction (after Kumagai and Oba) uses a static permittivity of 8.1 to 10.9 by axis. Of three sites it is on the one that is lowest at a charge of +1, by 0.01 and 0.20 eV in PBEsol. Its other charges were started only there, and on another site its levels may differ. Of the four sites that S has, only three were calculated.", "The remaining notes are on the crystal's structure and ground state.", "The gap in r²SCAN+rVV10 is typically 20 to 30% too narrow, by our tests."], "caution": "Some of these results are doubtful; see the notes after them.", "values": {"host_band_gap_eV": 3.22, "stable_charges": null, "transition_levels": [{"charges": "+1/0", "above_valence_band_eV": null, "below_conduction_band_eV": null}, {"charges": "0/-1", "above_valence_band_eV": null, "below_conduction_band_eV": null}], "formation_energy_with_fermi_level_at_valence_band_top_eV": {"+1": -0.36, "0": null, "-1": 4.46}, "formation_energy_with_fermi_level_in_mid_gap_eV": null, "growth_for_these_energies": {"favours_the_defect": "most", "chemical_potentials_from_elements_at_0_K_eV": {"F": -4.34, "S": -1.04}, "in_equilibrium_with": ["solid SrF₂ from the Materials Project", "solid InS from the Materials Project"]}, "unpaired_electrons": {"+1": 0, "0": 1, "-1": 0}}, "structure": {"origin_choice": 2, "cell": {"a": 13.066, "b": 20.901, "c": 21.098}, "sites": [["Sr", "8a", 0.125, 0.125, 0.125], ["Sr", "8b", 0.125, 0.125, 0.625], ["Sr", "16f", 0.125, 0.3717, 0.125], ["In", "32h", 0.0911, 0, 0.9464], ["In", "32h", 0.1242, 0.2507, 0.488], ["S", "32h", -0.0011, 0.0895, 0.9997], ["S", "32h", 0.006, 0.0016, 0.1565], ["S", "32h", 0.0014, 0.0888, 0.5], ["S", "32h", 0.0182, -0.0014, 0.6628]], "relaxed_in": "r²SCAN+rVV10", "starting_structure": "a measured one from the Crystallography Open Database"}, "ground_state": {"method": "r²SCAN+rVV10", "program": "our DFT code", "energy_above_hull_meV_per_atom": 0, "magnetic_order": "none"}, "notes_on_the_results": {"notes": ["Aligned by the mean electrostatic potential, HSE06's valence-band top lies 0.39 eV below r²SCAN+rVV10's, and its conduction-band bottom 0.17 eV above r²SCAN+rVV10's, whose gap is 2.66 eV with the supercell's settings. Unless it is said below, a deep level stays put while those edges move, so its depth changes by that edge's shift.", "The charges' crossing (+1/−1) lies 2.42 eV above the valence-band top.", "At a charge of +1, it has 2 In at 2.21 Å, where S had 2 In at 2.49 Å and 2 Sr at 3.18 to 3.22 Å (of which 2 Sr are now 3.54 to 3.61 Å away), and lies 0.7 Å off the site. At a charge of −1, it has 2 In at 2.23 to 2.67 Å and 1 Sr at 2.40 Å, where S had 2 In at 2.49 Å and 2 Sr at 3.18 to 3.22 Å (of which 1 Sr is now 4.16 Å away and 1 In is now 3.52 Å away), and lies 1.2 Å off the site. At a charge of 0 the defect has the localised electron. 45% of its orbital is on one In, with 32% in all on three S nearby. The In's bond to F, of 2.21 Å, lengthens by 0.44 Å, and its 3 bonds to S, of 2.39 to 2.47 Å, lengthen by between 0.11 and 0.15 Å. The In moves 0.45 Å relative to those neighbours.", "The following capture's numbers are only for information, and aren't settled, since the energy of one of its two charges isn't. At a charge of 0 the defect can capture a hole from the valence-band top, which frees 2.17 eV. The atoms then move, by 8.8 amu^½ Å in mass-weighted distance, and give 0.97 eV to phonons, so the emission peaks at 1.20 eV. Of that relaxation, 0.14 eV is the correction for the cell's size, mostly for the ions' polarisation beyond it. The motion and its forces are only those within the cell. By the forces that set off that motion, the phonons' mean energy is 23 meV, and so the Huang–Rhys factor is 42. That makes the band 0.35 eV wide at half its height in the cold, and 0.54 eV at 300 K. The two states' parabolas cross 0.37 eV up, which is the classical barrier to capture without light. Any error in HSE06's gap passes into these energies.", "At a charge of 0 the electron is loosely trapped. In our tests such ones came out up to 1.1 eV deeper than in HSE06, so that charge's energy and levels aren't settled. That charge may be the lowest in mid-gap, so the energy there isn't settled.", "These numbers aren't settled, and are only for information. The charges that came out stable are +1, 0 and −1. With the Fermi level at the valence-band top, the formation energy came out at 1.80 eV at a charge of 0. A localised carrier's energy is from an orbital of the distorted cell without it, and moves with its band edge from r²SCAN to HSE06. Counted from the valence-band top, the runs put the level (+1/0) at 2.17 eV and the level (0/−1) at 2.66 eV. In mid-gap the formation energy came out at 1.24 eV.", "F₂ is taken as no richer than at 1000 K and 1 bar, and all else is at 0 K. With the Fermi level less than 0.36 eV above the valence-band top its energy is below zero, so it would form until it had pushed the Fermi level back.", "Only the nearest neighbours are listed, so longer bonds may be left out. HSE06 often makes so wide a gap too narrow, by a few tenths of an eV or, in the widest, by over 2 eV, so levels may lie further from one edge or both than is given, and one just inside the true gap may be missed. The edges' error also passes into the formation energies of charged states, and of those with a shallow or localised carrier."], "on_the_method": {"known_error": "Twenty donors' levels were 0.15 eV from measured ones on average, but the seven deeper than 0.1 eV were 0.4 off and the worst 1.4; formation energies were 0.5 eV off for Schottky and Frenkel pairs, nearly all in halides, and a like calculation of neutral oxygen vacancies was 0.8 eV off."}}, "run_times": {"this_property": ["Our DFT code, r²SCAN single point, 2 runs (56 atoms): 15 s (2×2×2 k-mesh) and 24 s (3×3×3 k-mesh) on 16 vCPUs (AMD EPYC).", "Our DFT code, r²SCAN single point with band energies, 2 runs (56 atoms, 2×2×2 k-mesh): 33 s (bands at 11 k-points) and 68 s (bands at 36 k-points) on 16 vCPUs (AMD EPYC).", "Our DFT code, HSE06 single point with band energies (56 atoms, 4 k-points, bands at 2 k-points): 4.2 min on 32 vCPUs (AMD EPYC).", "Our DFT code, r²SCAN single point with band energies (56 atoms, 3×3×3 k-mesh, bands at 4 k-points): 26 s on 16 vCPUs (AMD EPYC).", "Our DFT code, r²SCAN DFPT Γ-point phonons, permittivity and Born charges with their ground state (56 atoms, 16 k-points, further k-points of its own for the field's response): 10 min on 16 vCPUs (AMD EPYC).", "pydefect, finite-size charge corrections, 14 runs: 2 to 4 s each on 4 vCPUs, summing to 37 s.", "Its runs, timed or not, include those on the perfect crystal, and any on an element, but not those behind its hull of competing phases."]}}